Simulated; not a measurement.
{"formula": "Ba2RhAuGa", "space_group": "P4/nmm", "property": "Bader charges", "method": {"name": "r²SCAN, with Bader's analysis of the density", "program": "our DFT code", "known_error": "In our tests on over 100 crystals, our DFT code's and VASP's mean charges of an element differed by 0.01 e in the median, and by about 0.3 e at most, in perchlorates, where our DFT code's match a calculation with all the electrons."}, "notes": ["A Bader charge is not an oxidation state: in a salt it's usually smaller, and in an alloy it also counts how the atoms share the space.", "Our own script averages the atoms' charges, and gives any maximum of the density on a bond between two like atoms of a non-metal or metalloid to those atoms.", "Electrons between the atoms, as in an electride, count as an atom's unless the density has a maximum there.", "The values leave out spin–orbit coupling."], "structure": {"origin_choice": 2, "cell": {"a": 4.549, "c": 15.11}, "sites": [["Ba", "2c", 0.25, 0.25, 0.1635], ["Ba", "2c", 0.25, 0.25, 0.6064], ["Rh", "2a", 0.75, 0.25, 0], ["Au", "2c", 0.25, 0.25, 0.3875], ["Ga", "2c", 0.25, 0.25, 0.9285]], "relaxed_in": "r²SCAN", "starting_structure": "a calculated one from the Alexandria database"}, "values": {"mean_charges_e": {"Ba": 1.2, "Rh": -0.81, "Au": -1.34, "Ga": -0.24}, "mean_basin_volumes_Å3": {"Ba": 31.7, "Rh": 22.1, "Au": 43.5, "Ga": 27.3}}, "ground_state": {"method": "r²SCAN", "program": "our DFT code", "energy_above_hull_meV_per_atom": 26, "magnetic_order": "none"}, "run_times": {"this_property": ["Our DFT code, r²SCAN single point with Bader charges (10 atoms, 288 k-points): 38 s on 4 vCPUs (AMD EPYC)."]}}